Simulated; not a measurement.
{"property": "capture of carriers at a defect's level", "host": "Hf₀.₅Zr₀.₅O₂ in hafnia's polar orthorhombic form, with Hf and Zr in alternate (001) planes", "formula": "HfZrO4", "space_group": "Pc", "defect": "Ga on a site of Hf next to Ti on a site of Hf", "symbol": "Ga_Hf–Ti_Hf", "level": "(0/-1)", "series": ["Capture at the levels of Ga_Hf–Ti_Hf in Hf₀.₅Zr₀.₅O₂ in hafnia's polar orthorhombic form, with Hf and Zr in alternate (001) planes", "Capture at the (0/-1) level of Ga_Hf in Hf₀.₅Zr₀.₅O₂ in hafnia's polar orthorhombic form, with Hf and Zr in alternate (001) planes, alone and with a neighbouring defect", "Capture at the (0/-1) level of Ti_Hf in Hf₀.₅Zr₀.₅O₂ in hafnia's polar orthorhombic form, with Hf and Zr in alternate (001) planes, alone and with a neighbouring defect"], "method": "Every value is calculated by DFT, and not measured, in our plane-wave PAW DFT code. Each is under its method's name: the screened hybrid HSE06; DD-r²SCAN, which is r²SCAN with a share of 1/ε∞ = 0.205 of unscreened exact exchange; the middle-range hybrid HISS; or plain r²SCAN, whose gap is too narrow. The cell has 144 sites, on r²SCAN's lattice, with one mean-value k-point and smooth cutoffs centred on 510 eV (HSE06 and HISS) and 540 eV (DD-r²SCAN and r²SCAN). Each charge's start came from a search of many sites, shapes and spins in r²SCAN and HSE06, on an earlier build. HSE06 relaxed those starts. To find two states that a downhill path joins, one charge's structure is then given the other charge and relaxed. Each method relaxed both states at those spins, and followed each along the line through the minima, with closed shells kept unpolarised. Lower electronic states were searched for at both minima's structures, and not at the other points. The points take a looser SCF tolerance than the default, which moved a test's energy by under 0.2 meV. Where the carrier leaves its orbital on the defect, the difference of the two curves is extended as a straight line. Levels have Kumagai and Oba's correction (Phys. Rev. B 89, 195205), and count from that method's own band edges. The ions beyond the cell are added, as a second vibration that a point charge displaces, to the relaxation energies, Huang–Rhys factors, light, barriers and cross-sections. Cross-sections follow Alkauskas, Yan and Van de Walle (Phys. Rev. B 90, 075202), on each method's anharmonic curves. All take HSE06's electron–phonon coupling with the bands within 26 meV of the edge, uncorrected for the cell's charge, and a point charge's Sommerfeld factor at HSE06's harmonic mean mass. That analysis is by our own code. There is no spin–orbit coupling, dispersion term, vibrational entropy or narrowing of the gap by vibrations.", "lab_check": {"result": "This kind missed most of the marks that were set before it was compared with measurements. Only its levels passed. The figures are HSE06's, mostly for Si, Ge and GaN, and no gate oxide or silicon nitride was checked.", "levels": "Passed in HSE06 and DD-r²SCAN, and missed in the other two. 55 of 57 were found, and missed by 0.13 eV on average (10% of the gap), and by up to 0.67. DD-r²SCAN's missed by 0.13, HISS's by 0.18 and r²SCAN's by 0.28. Differences within a host missed by 0.14 eV, which is 90% of their mean size, though those over 0.2 eV had the right sign in 93% of pairs. The only three in oxides (Ga₂O₃ and ZnO) were all about 0.4 eV too shallow (34 to 71% of their depth). HSE06's gaps of GaN and AlN are 8% too narrow, and the other hybrids' 5 to 16% too wide. Oxides' gaps may be further off.", "relaxation_energies": "Missed. 20 were too large by 0.17 eV on average (53% of the measured mean), as an offset and not a factor, and the other hybrids' were larger still. In GaN about 0.07 eV of that comes from how the measured ones are defined. Changes within a host were good to 28%, and those over 0.1 eV had the right sign in 96% of pairs. Ten phonon energies were 37% too low, largely as they leave out the ions beyond the cell.", "light": "Missed. All 16 energies were too low, by 0.45 eV on average (17%; DD-r²SCAN's missed by 12% and HISS's by 11%) and by up to 1.3 in ZnO, though changes over 0.2 eV within a host all had the right sign. Ten widths in GaN were within 11% on average, but their order was unreliable.", "cross_sections": "Missed badly. 30 of 44 got a value. The 16 that release under three times their relaxation energy were off by a median factor of 10, and by up to 10⁵. The other 14 were off by a median factor of about 6,000, and by up to 10¹⁰ or more, nearly all too low, as were all 7 at attractive centres.", "barriers": "Missed. The cross-sections' own had a value for only 11, which missed by 0.02 eV on average, or as much as their size. Of the 16 classical barriers on the curves, 8 were under 0.1 eV, and the rest were 0.12 to 2.3 eV. So a high barrier or a small cross-section here doesn't show that the real capture is slow."}, "known_error": "A random sample, of 69 levels of 25 defects, was repeated in HSE06 in a cell about twice as large, at one k-point. In gaps over 2 eV the levels moved by 0.3% of the gap on average, the relaxation energies by 1.5% of their mean and the barriers by 5% of theirs. In narrower gaps those were 1.3%, 7% and 27%, the last mostly in a few cases. Cross-sections typically moved under twofold, but at worst by over 10⁵ (in Ge). By the later, fuller set of those repeats, about one in nine distances between the minima, and one in seven Huang–Rhys factors, moved by 10% or more. Searching 26 crossings in all coordinates changed their barriers by about 20% of their mean, and lowered 5 by over 0.1 eV. In a small cell, VASP's HSE06 repeated 172 sums of the two relaxation energies to 0.3% of their mean in the wider gaps, and to 0.5% in the narrower. In one more it ended in another electronic state, and was 55% higher. A barrier that rests on an extended curve is rough. Searching 61 defects again, with three times the random moves, found a lower state at 7 of their 183 stable charges (4%).", "definitions": "Q is the mass-weighted distance along the straight line from the higher charge's minimum (x = 0) to the lower's (x = 1). A charge's relaxation energy is its energy at the other's structure above its own minimum. Its phonon energy is from the cell's curvature along Q about that minimum, and its Huang–Rhys factor counts the phonons in its relaxation. A barrier on the curves is the least classical energy at which the two states meet, with the carrier at its band's edge. Tunnelling or a crossing off the line can make a real activation energy far lower, and a repulsive centre's field adds to it. Marcus's is (released − λ)²/4λ, for the mean relaxation energy λ, where the two are within twofold. A capture is inverted if it releases more than the final charge's relaxation energy. Light's energies are vertical ones, between the level and that band's edge. They're given where they lie in the gap and both charges keep the carrier on the defect, and don't show that it glows. A width is at half height, for a Gaussian. It takes one vibration along the line for all those in the cell, and so is narrower than they would give wherever soft and stiff ones both take part. A cross-section is for direct capture by many phonons alone, into one final structure, and is the coefficient over √(3kT/m), with the density-of-states mass. It leaves out capture through excited or hydrogen-like states, other vibrations, Auger capture and light, so a real one can be far larger. The carrier is taken to be in its band, though many oxides trap holes by themselves. A host's atom between the sites, with an empty site beside it, has sometimes just swung aside by about 1 Å, with its bonds whole. A small v is a vacancy.", "notes_with_values_in_HSE06_unless_they_name_another_method": ["In this host HSE06 traps a hole with no defect, about 0.35 eV from its band's edge. So a defect binds one only by as much as its level is deeper than that.", "Some of these results are doubtful; see the notes after them."], "band_gap_eV": {"HSE06": 5.62, "DD-r²SCAN": 6.33, "HISS": 6.49, "r²SCAN": 4.47}, "level_above_valence_band_eV": {"HSE06": 0.97, "DD-r²SCAN": 1.32, "HISS": 1.4, "r²SCAN": 0.32}, "distance_between_the_minima_u½Å": {"HSE06": 3.15, "DD-r²SCAN": 3.12, "HISS": 3.02, "r²SCAN": 3.03}, "longest_move_of_an_atom_Å": {"HSE06": 0.33, "DD-r²SCAN": 0.32, "HISS": 0.27, "r²SCAN": 0.32}, "part_of_each_relaxation_energy_from_ions_beyond_the_cell_eV": 0.29, "states": [{"charge": 0, "net_spin_μB": 1, "structure_in_HSE06": "One Ga lies on a 7-fold site of Hf, with 5 O at 1.89 to 2.36 Å. One Ti lies on a 7-fold site of Hf, with 7 O at 1.85 to 2.38 Å. Those two atoms are 3.98 Å apart.", "relaxation_is_a_rough_one_from_an_extended_curve_in": "HSE06, DD-r²SCAN and r²SCAN", "relaxation_energy_eV": {"HSE06": 1.29, "DD-r²SCAN": 1.36, "HISS": 1.47, "r²SCAN": 1.03}, "phonon_energy_meV": {"HSE06": 34, "DD-r²SCAN": 35, "HISS": 37, "r²SCAN": 29}, "Huang_Rhys_factor": {"HSE06": 33.0, "DD-r²SCAN": 34.0, "HISS": 35.0, "r²SCAN": 29.0}}, {"charge": -1, "net_spin_μB": 0, "structure_in_HSE06": "One Ga lies on a 7-fold site of Hf, with 6 O at 1.90 to 2.46 Å. One Ti lies on a 7-fold site of Hf, with 7 O at 1.77 to 2.61 Å. Those two atoms are 3.75 Å apart.", "relaxation_energy_eV": {"HSE06": 1.71, "DD-r²SCAN": 1.75, "HISS": 1.84, "r²SCAN": 1.44}, "phonon_energy_meV": {"HSE06": 33, "DD-r²SCAN": 33, "HISS": 36, "r²SCAN": 31}, "Huang_Rhys_factor": {"HSE06": 47.0, "DD-r²SCAN": 47.0, "HISS": 46.0, "r²SCAN": 40.0}}], "electron_capture": {"reaction": "Ga_Hf–Ti_Hf(0) + e⁻ → Ga_Hf–Ti_Hf(-1)", "centre": "neutral", "energy_released_eV": {"HSE06": 4.65, "DD-r²SCAN": 5.01, "HISS": 5.09, "r²SCAN": 4.14}, "Marcus's_barrier_eV": {"HSE06": 1.65, "DD-r²SCAN": 1.93, "HISS": 1.79, "r²SCAN": 1.72}, "emitted_light_eV": {"HSE06": 2.94, "DD-r²SCAN": 3.27, "HISS": 3.26, "r²SCAN": 2.71}, "its_width_at_0_K_eV": {"HSE06": 0.67, "DD-r²SCAN": 0.68, "HISS": 0.7, "r²SCAN": 0.62}, "direct_multiphonon_cross_section_at_300_K_cm²": {"HSE06": "under 1e-24", "DD-r²SCAN": "under 1e-24", "HISS": "under 1e-24", "r²SCAN": "under 1e-24"}, "in_HSE06": {"coupling_eV_per_u½Å": 0.025, "coupling_taken_at": "Ga_Hf–Ti_Hf(0)", "Sommerfeld_factor_at_300_K": 1.0}}, "hole_capture": {"reaction": "Ga_Hf–Ti_Hf(-1) + h⁺ → Ga_Hf–Ti_Hf(0)", "centre": "attractive", "energy_released_eV": {"HSE06": 0.97, "DD-r²SCAN": 1.32, "HISS": 1.4, "r²SCAN": 0.32}, "barrier_rests_on_an_extended_curve_in": "HSE06, DD-r²SCAN and r²SCAN", "barrier_on_the_curves_eV": {"HSE06": 0.02, "DD-r²SCAN": 0.0, "HISS": 0.0}, "Marcus's_barrier_eV": {"HSE06": 0.05, "DD-r²SCAN": 0.01, "HISS": 0.01, "r²SCAN": 0.17}, "absorbed_light_that_frees_the_carrier_eV": {"HSE06": 2.68, "DD-r²SCAN": 3.06, "HISS": 3.24, "r²SCAN": 1.76}, "doubts_on_the_cross_section": "A value over 1.7e-14 cm² passes what s-wave scattering allows at 300 K, so it only shows that the capture is very fast.", "direct_multiphonon_cross_section_at_300_K_cm²": {"HSE06": 1.3e-13, "DD-r²SCAN": 3e-13, "HISS": 3e-13, "r²SCAN": 2e-15}, "its_range_among_the_hybrids_in_decades": 0.4, "in_HSE06": {"coupling_eV_per_u½Å": 0.034, "coupling_taken_at": "Ga_Hf–Ti_Hf(0)", "Sommerfeld_factor_at_300_K": 9.0, "coefficient_at_300_K_cm³_per_s": 9.6e-07, "cross_section_cm²": {"150 K": 2.4e-13, "450 K": 8.8e-14}, "its_activation_energy_near_300_K_eV": -0.02}}, "agreement_between_methods": {"the_level_lies": {"in the gap's lower half": "HSE06, DD-r²SCAN, HISS and r²SCAN"}, "the_lower_barrier_on_the_curves_is": {"the hole's": "HSE06, DD-r²SCAN, HISS and r²SCAN"}, "the_electron's_capture_is": {"inverted": "HSE06, DD-r²SCAN, HISS and r²SCAN"}, "the_hole's_capture_is": {"not inverted": "HSE06, DD-r²SCAN, HISS and r²SCAN"}, "range_of_λ_among_the_hybrids_as_percent_of_its_mean": 10}, "atoms_in_HSE06": {"orbital_that_takes_the_carrier": "By Löwdin's projections at x = 0.5 and one k-point, which can make like atoms differ, it has 41% on O10 (mostly p) and 36% on O1 (mostly p), and 2% on the half of the atoms that is furthest from the defect.", "bonds_and_near_distances_that_change_most_Å_from_0_to_-1": ["O1–O10 2.16 → 2.58", "O12–Ti1 2.381 → 2.610", "O9–Ti1 2.057 → 2.248", "O4–Ti1 1.927 → 2.055", "O10–Ti1 2.165 → 2.055", "Zr2–O14 2.255 → 2.347", "Zr1–O10 2.215 → 2.131"], "columns": "atom | place at x = 0, in Å from the defect's middle | move to x = 1, in Å | moments at x = 0 and 1, in μB | Bader charges likewise", "nearest_atoms": ["O1 | 0.89 -0.10 -0.95 | -0.33 -0.01 0.02 | 0.49 0.00 | -0.96 -1.21", "O2 | -2.11 0.13 -0.85 | -0.07 0.00 0.00 | 0.01 0.00 | -1.36 -1.36", "O3 | -2.65 -2.42 1.05 | 0.03 0.01 -0.02 | 0.00 0.00 | -1.37 -1.37", "O4 | 0.06 2.25 1.08 | -0.01 -0.04 -0.04 | 0.00 0.00 | -1.33 -1.36", "O6 | -0.37 -2.48 -1.28 | -0.03 -0.04 0.01 | 0.01 0.00 | -1.37 -1.37", "O8 | 1.85 0.30 1.61 | 0.02 -0.06 -0.04 | 0.00 0.00 | -1.32 -1.32", "O10 | 3.02 0.23 -0.84 | 0.09 0.03 0.01 | 0.44 0.00 | -1.08 -1.34", "O11 | 0.00 -2.86 1.22 | 0.02 0.00 0.01 | 0.00 0.00 | -1.36 -1.36", "Zr1 | 3.63 1.26 -2.70 | -0.01 -0.02 0.05 | 0.01 0.00 | 2.74 2.74", "O13 | 5.64 -0.40 -0.88 | 0.07 -0.01 0.00 | 0.03 0.00 | -1.37 -1.38", "O14 | 2.60 -2.44 -3.94 | 0.01 0.00 0.00 | 0.00 0.00 | -1.38 -1.39"]}, "curves_in_HSE06": {"columns": "x | Q in u½Å | the cell's energy in eV above its own minimum, of Ga_Hf–Ti_Hf(0) | of Ga_Hf–Ti_Hf(-1). Brackets mark a point that the curve leaves out, as one charge's electrons are changing their state there or before it, and a dash one that wasn't obtained.", "points": ["-1.18 | -3.73 | 2.618 | (7.523)", "-0.90 | -2.85 | 1.428 | 5.772", "-0.62 | -1.96 | 0.628 | 4.089", "-0.34 | -1.07 | 0.172 | 2.685", "0.00 | 0.00 | 0.000 | 1.429", "0.25 | 0.79 | 0.079 | 0.777", "0.50 | 1.58 | 0.290 | 0.335", "0.75 | 2.36 | 0.592 | 0.081", "1.00 | 3.15 | (0.894) | 0.000", "1.33 | 4.18 | (1.055) | 0.132", "1.70 | 5.35 | – | 0.596", "2.07 | 6.52 | – | 1.406", "2.45 | 7.72 | – | 2.617"]}, "host_crystal": {"primitive_cell_Å": ["0.0000 5.0511 0.0000", "-0.0077 0.0000 5.0781", "5.2654 0.0000 -0.0080"], "supercell_matrix": [[-2, 1, -1], [1, -2, -1], [-1, -2, 1]], "nearest_image_Å": 12.5, "means_over_directions_in_r²SCAN": {"optical_permittivity": 4.88, "static_permittivity": 23.6, "mean_longitudinal_optical_phonon_meV": 83}, "masses_of_one_band_and_valley_in_HSE06": {"electron": {"density_of_states": 1.8, "harmonic_mean": 1.8}, "hole": {"density_of_states": 2.5, "harmonic_mean": 1.7}}}, "notes_on_the_results": {"notes_with_values_in_HSE06_unless_they_name_another_method": ["The search for starts, in HSE06 or r²SCAN, met a state well under its own lowest Ga_Hf–Ti_Hf(0), at this charge or another, in which the host had rearranged further or another defect had formed. That state wasn't taken as a start."]}, "run_times": ["HSE06 relaxation and search for lower electronic states in our DFT code, 3 runs (144 atoms): 31 to 33 s each on one H100.", "HSE06 in our DFT code: both charges' relaxations, the points of both curves, and the searches for lower electronic states (144 atoms): 215 s on one H100.", "HSE06 relaxation of the perfect supercell, and band edges in the primitive cell, in our DFT code (144 atoms): 24 s on one H200.", "HSE06 electron–phonon couplings with the band edges in our DFT code (144 atoms): 134 s on one H100.", "DD-r²SCAN in our DFT code: both charges' relaxations, the points of both curves, and the searches for lower electronic states (144 atoms): 305 s on one H100.", "DD-r²SCAN relaxation of the perfect supercell, and band edges in the primitive cell, in our DFT code (144 atoms): 24 s on one H200.", "HISS in our DFT code: both charges' relaxations, the points of both curves, and the searches for lower electronic states (144 atoms): 285 s on one H100.", "HISS relaxation of the perfect supercell, and band edges in the primitive cell, in our DFT code (144 atoms): 34 s on one H200.", "r²SCAN in our DFT code: both charges' relaxations, the points of both curves, and the searches for lower electronic states (144 atoms): 989 s on 32 vCPUs (Intel Xeon 6975P-C).", "r²SCAN relaxation of the perfect supercell, and band edges in the primitive cell, in our DFT code (144 atoms): 17 s on 32 vCPUs (AMD EPYC)."]}